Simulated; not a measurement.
{"formula": "LuCo3B2", "space_group": "P6/mmm", "property": "relaxed structure and ground state", "method": {"name": "PBE", "program": "dft", "in_general": "The crystal is relaxed with density functional theory in a plane-wave PAW code, using PBE, a GGA functional, with spin. DFT starts from a learned potential's guess (PET-MAD or PET-OMat) where that lies near the starting structure, and from the starting structure too where the guess goes far. A few collinear magnetic orders are tried wherever a moment survives, and the relaxation keeps the starting symmetry unless such an order lowers it. All this is at 0 K, for perfectly ordered crystals, without zero-point energy, spin–orbit coupling, a Hubbard U or long-range dispersion forces."}, "structure": {"cell": {"a": 4.949, "c": 3.01}, "sites": [["Lu", "1a", 0, 0, 0], ["Co", "3g", 0.5, 0, 0.5], ["B", "2c", "1/3", "2/3", 0]], "relaxed_in": "PBE", "starting_structure": "a measured one from the Crystallography Open Database", "before_relaxation": {"space_group": "P6/mmm", "cell": {"a": 4.959, "c": 3.035}, "sites": [["Lu", "1a", 0, 0, 0], ["Co", "3g", 0.5, 0, 0.5], ["B", "2c", "1/3", "2/3", 0]]}}, "values": {"volume_Å3_per_atom": 10.64, "density_g_per_cm3": 9.71, "formation_energy_eV_per_atom": -0.522, "band_gap_eV": 0.0, "magnetic_order": "none"}, "measured": ["Measured at an unlisted temperature: a = 4.959 Å and c = 3.035 Å (Dopovidi Akademii Nauk Ukrains'koi RSR, Seriya A: Fiziko-Tekhnichni ta Matematichni Nauki, page 939, 1969; COD 1510620). The relaxed volume is 1.2% smaller."], "notes_on_the_results": {"notes": ["Relaxed LuCo₃B₂: space group P6/mmm, 6 atoms in the primitive cell, 10.64 Å³ per atom, 9.71 g/cm³", "Neighbours: Lu has 6 B at 2.86 Å, 12 Co at 2.90 Å and 2 Lu at 3.01 Å. Co has 4 B at 2.08 Å, 4 Co at 2.47 Å and 4 Lu at 2.90 Å. B has 6 Co at 2.08 Å and 3 Lu at 2.86 Å [BCo₆Lu₃ tricapped trigonal prism].", "Formation energy: −0.522 eV per atom, from hcp Lu (space group P6_3/mmc), ferromagnetic hcp Co (space group P6_3/mmc) and α-rhombohedral B (space group R-3m).", "Magnetism: no moments. No lower state came from starting with parallel or opposed spins.", "Band gap (PBE): none, so it is a metal. The density of states at the Fermi level, averaged over about 0.1 eV, is 0.51 per eV per atom."]}, "run_times": {"this_calculation": ["PBE single point, 12 runs: from 4 s (6 atoms, 588 k-points, light settings) to 20 s (12 atoms, 288 k-points, spin-polarised, light settings) on 4 vCPUs, summing to 94 s.", "PBE relaxation, 2 runs (6 atoms, 5 steps): 8 s (768 k-points) and 9 s (1,600 k-points) on 4 vCPUs (AMD EPYC).", "PBE single point with band energies (6 atoms, 832 k-points, bands at 272 k-points): 7 s on 4 vCPUs (AMD EPYC).", "Together these used 7.9 vCPU-minutes."]}}